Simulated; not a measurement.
{"formula": "ScCo2B4", "space_group": "Immm", "property": "altermagnetism and spin splitting", "method": {"name": "r²SCAN", "program": "dft", "known_error": "Its classing of a given order agreed with a second analysis for all 137 antiferromagnets in our tests, so it is as sure as the calculated order and structure."}, "notes": ["The remaining notes are on the crystal's structure and ground state.", "r²SCAN puts the magnetic metals Cr, Fe and Co too low in energy beside many of their compounds, so one that has been made can seem unstable, most of all where that element is among its competing phases."], "caution": "The crystal's structure or ground state is in some doubt; see the notes after the results.", "structure": {"cell": {"a": 3.002, "b": 3.23, "c": 12.495}, "sites": [["Sc", "2a", 0, 0, 0], ["Co", "4j", 0.5, 0, 0.188], ["B", "4i", 0, 0, 0.4224], ["B", "4j", 0.5, 0, 0.3499]], "relaxed_in": "r²SCAN", "starting_structure": "a calculated one from the Alexandria database"}, "values": {"is_altermagnet": false, "largest_spin_moment_within_a_sphere_μB": 0.85}, "ground_state": {"method": "r²SCAN", "program": "dft", "energy_above_hull_meV_per_atom": 108, "magnetic_order": "antiferromagnetic"}, "notes_on_the_results": {"notes": ["In the calculated order, spins are opposed in half of the Co–Co pairs at 2.69 Å and in none at 3.00 Å. The real crystal's pattern can be another.", "It isn't an altermagnet, since a translation takes one spin's atoms to the other's, which makes the two spins' bands the same at every k-point. None of the orders that were searched is one.", "The remaining notes are on the crystal's structure and ground state.", "DFT often gives a metal weak moments that the real one lacks, so this one's may not be real.", "Against the structure on which the magnetic orders were first compared, the lowest one's relaxation strains the crystal by up to 1.2%."]}}